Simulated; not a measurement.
{"series": "Mean threshold displacement energies of In", "what_changes": "the crystal", "about": "These values are gathered from the members' own records, and the series may have further members that aren't given here. A pair of members is compared in the methods that have both. The methods disagree on it if two put it in opposite orders, each by more than any stated margin, and it's otherwise too close to tell if one is within that margin. Signs are counted likewise. A percentage is null where the mean size is within the margin. Agreement between methods doesn't show that they're right.", "quantities": [{"quantity": "the mean over random directions of the threshold for any lasting damage, in eV", "methods_and_checks": ["Molecular dynamics in r²SCAN, in VASP, from rest, in cells of about 140 to 200 atoms. The damage may be among any of the crystal's elements, and not only the struck one. In tetrahedral semiconductors this method passed its check against measurements. It sets r²SCAN's least threshold for a vacancy and an interstitial, over 10 to 16 directions, against one study's least threshold for each atom, as measured by irradiation with electrons: Si in Si, 10.4 against 12.9 eV (−19%, Loferski and Rappaport, Phys. Rev. 111, 432 (1958)); Ge in Ge, 9.52 against 14.5 eV (−34%, Loferski and Rappaport, Phys. Rev. 111, 432 (1958)); C in diamond, 31.1 against 35 eV (−11%, Phys. Rev. B 14, 3690 (1976)); C in SiC (3C), 18 against 21 eV (−14%, Limoge, C. R. Physique 9, 370 (2008)); As in GaAs, 10.4 against 10 eV (+4%, Barry et al., IEEE Trans. Nucl. Sci. 37, 1726 (1990)); P in InP, 10.4 against 8 eV (+30%, Massarani and Bourgoin, Phys. Rev. B 34, 2470 (1986)); Ga in GaN, 23.7 against 19 eV (+25%, IEEE Trans. Nucl. Sci. (2002)). The median error is 19%, against a pass mark of 25%. Of the 13 pairs whose measured values differ by a factor of 1.5 or more, 11 are in the right order, against a mark of 80%, and the error in their log ratios is 32% of those ratios' size, against a mark of 50%. Our rule for an empty site was changed after InP's first results had been seen. That is 7 of the 14 atoms that were planned, and the rest were left out for their cost and their little use in chips. Indium in InP wasn't among them, as its two measurements disagree (3 to 4 eV, and 6.7), but our 10.4 eV is at least 55% over both, and with 6.7 the pairs' order would just miss its mark. Our damage may be among any element and has to last only a picosecond or less, whereas a measurement is put down to one element, and sees only defects that last far longer."], "members": [{"member": "In, bonded to 4 As, in InGaAs2 (CuAu-ordered zinc blende structure)", "note": "It's the mean of only 6 directions, with a standard error of 37%. In 2 of its 6 directions, the kick empties a site of another element, and none of In.", "r²SCAN": 23.2}, {"member": "In, bonded to 4 P, in InP (zinc blende structure)", "note": "It's the mean of only 6 directions, with a standard error of 12%. In 2 of its 6 directions, the kick empties a site of another element, and none of In.", "r²SCAN": 18.9}]}, {"quantity": "the mean over random directions of the threshold for a vacancy and an interstitial, in eV", "methods_and_checks": ["Molecular dynamics in r²SCAN, in VASP, from rest, in cells of about 140 to 200 atoms. The damage may be among any of the crystal's elements, and not only the struck one. In tetrahedral semiconductors this method passed its check against measurements. It sets r²SCAN's least threshold for a vacancy and an interstitial, over 10 to 16 directions, against one study's least threshold for each atom, as measured by irradiation with electrons: Si in Si, 10.4 against 12.9 eV (−19%, Loferski and Rappaport, Phys. Rev. 111, 432 (1958)); Ge in Ge, 9.52 against 14.5 eV (−34%, Loferski and Rappaport, Phys. Rev. 111, 432 (1958)); C in diamond, 31.1 against 35 eV (−11%, Phys. Rev. B 14, 3690 (1976)); C in SiC (3C), 18 against 21 eV (−14%, Limoge, C. R. Physique 9, 370 (2008)); As in GaAs, 10.4 against 10 eV (+4%, Barry et al., IEEE Trans. Nucl. Sci. 37, 1726 (1990)); P in InP, 10.4 against 8 eV (+30%, Massarani and Bourgoin, Phys. Rev. B 34, 2470 (1986)); Ga in GaN, 23.7 against 19 eV (+25%, IEEE Trans. Nucl. Sci. (2002)). The median error is 19%, against a pass mark of 25%. Of the 13 pairs whose measured values differ by a factor of 1.5 or more, 11 are in the right order, against a mark of 80%, and the error in their log ratios is 32% of those ratios' size, against a mark of 50%. Our rule for an empty site was changed after InP's first results had been seen. That is 7 of the 14 atoms that were planned, and the rest were left out for their cost and their little use in chips. Indium in InP wasn't among them, as its two measurements disagree (3 to 4 eV, and 6.7), but our 10.4 eV is at least 55% over both, and with 6.7 the pairs' order would just miss its mark. Our damage may be among any element and has to last only a picosecond or less, whereas a measurement is put down to one element, and sees only defects that last far longer."], "members": [{"member": "In, bonded to 4 As, in InGaAs2 (CuAu-ordered zinc blende structure)", "note": "It's the mean of only 6 directions, with a standard error of 37%. In 4 of its 6 directions, the kick empties a site of another element, and none of In.", "r²SCAN": 29.2}, {"member": "In, bonded to 4 P, in InP (zinc blende structure)", "note": "It's the mean of only 6 directions, with a standard error of 13%. In 2 of its 6 directions, the kick empties a site of another element, and none of In.", "r²SCAN": 20.9}]}]}